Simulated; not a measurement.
{"formula": "MoCl3", "space_group": "P-31c", "property": "electric field gradients and quadrupole couplings", "method": {"name": "r²SCAN+U+rVV10 (U = 2.7 eV on Mo)", "program": "dft", "known_error": "In our tests on 74 crystals, none a known magnet or with a U, 83 quadrupole couplings lay typically 10% from the measured ones, but small ones can be far off, and in four salts with nearly degenerate d orbitals Fe's Mössbauer splittings were mostly 1.6 to 3 times too large."}, "notes": ["The gradients are for atoms at rest. Vzz is the tensor's principal value of largest size. A coupling is the size of eQVzz/h, for the isotope's tabulated quadrupole moment Q (Stone, IAEA, INDC(NDS)-0833, 2021). A site's number counts its element's sites in the structure's order.", "The gradients are those of the magnetic state, whose order, uneven filling of the orbitals or slight distortion can give a site a gradient or an asymmetry that the structure's symmetry forbids. Where it makes a site's atoms differ, the largest is given. An NQR line leaves out the hyperfine field of that order, which would split it.", "The remaining notes are on the crystal's structure and ground state.", "r²SCAN+U+rVV10 can choose the wrong magnetic order, or give one to a crystal that really has none."], "caution": "The crystal's structure or ground state is in some doubt; see the notes after the results.", "values": {"sites": {"Mo1": {"Vzz_1e21_V_per_m2": -0.075, "asymmetry": 0.0, "isotope": "95Mo", "quadrupole_coupling_size_MHz": 0.04, "highest_NQR_line_MHz": 0.012}, "Mo2": {"Vzz_1e21_V_per_m2": -0.095, "asymmetry": 0.0, "isotope": "95Mo", "quadrupole_coupling_size_MHz": 0.051, "highest_NQR_line_MHz": 0.015}, "Cl": {"Vzz_1e21_V_per_m2": -12.3, "asymmetry": 0.32, "Vzz_axis": "at 90° to its shortest bond (to Mo)", "isotope": "35Cl", "quadrupole_coupling_size_MHz": 24.3, "highest_NQR_line_MHz": 12.4}}}, "structure": {"cell": {"a": 6.193, "c": 11.684}, "sites": [["Mo", "2a", 0, 0, 0.25], ["Mo", "2c", "1/3", "2/3", 0.25], ["Cl", "12i", 0.0106, 0.3335, 0.1293]], "relaxed_in": "r²SCAN+U+rVV10 (U = 2.7 eV on Mo)", "starting_structure": "a measured one from the Crystallography Open Database"}, "ground_state": {"method": "r²SCAN+U+rVV10", "program": "dft", "energy_above_hull_meV_per_atom": 0, "magnetic_order": "antiferromagnetic"}, "notes_on_the_results": {"notes": ["By Löwdin's projections, Cl's p orbital along the axis of Vzz holds 1.93 electrons, and the two across it 1.73 each on average. These counts move charge from anions to cations, so they compare only between sites with like neighbours, and to about 0.03 electron. In our tests an imbalance of under 0.2 electron followed the gradient poorly.", "The remaining notes are on the crystal's structure and ground state.", "Its volume ends 9% larger than in the measured structure from which it began, which is beyond the usual error.", "The crystal's relaxation began in space group C2/c with 16 atoms in the primitive cell, and ended within 0.03 Å of the higher symmetry of space group P-31c.", "The gap in r²SCAN+U+rVV10 may be too narrow, but a U on Mo or W can also open a gap in a crystal that is really a metal."]}, "run_times": {"this_property": ["r²SCAN+U+rVV10 single point with electric field gradients (16 atoms, 108 k-points, spin-polarised): 32 s on 16 vCPUs (AMD EPYC).", "r²SCAN+U+rVV10 single point (16 atoms, 108 k-points, spin-polarised): 45 s on 16 vCPUs (AMD EPYC).", "Together these used 21 vCPU-minutes."]}}